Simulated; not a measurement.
{"fragment": "MoO(HCl)(NH)", "formula": "MoH2NOCl", "face": "β-Mo₂N(001)", "about": "Part of a network of reactions for the thermal atomic layer deposition of Mo2N on itself. The slab was cut from the crystal at rev-vdW-DF2's lattice (a = 4.244, c = 7.987 Å), and is 10.3 Å thick, with its lowest 67% of atoms held and Mo and N outermost. In rev-vdW-DF2 it had the lowest surface energy of 12 endings with the film's own formula, of 8 low-index faces that aren't polar, each in its smallest cell. In rev-vdW-DF2's tests of this slab with Cl, CO and an adatom, a finer k-mesh than the energies' moved an energy of adsorption by up to 0.03 eV (1.3%), a wider cell (where the site was the same) by 0.01 eV (0.4%), and more held layers by 0.01 eV (0.6%), where the percentages are of those energies' mean size. In rev-vdW-DF2 3.5% of the bulk crystal's phonon modes are imaginary, down to 125i cm⁻¹, so it may distort, though this slab didn't. By that functional's static energies this ending would take up more N wherever the film is stable, so a lone fragment here binds to a face that would probably be partly covered. Vibrations are taken on a rigid slab, so by the reduced mass the stretch of a bond to one of its N, other than H's, can be a quarter or more too low. The film is taken to be this form of the crystal, though it may grow in another, or be amorphous.", "method": "Plane-wave PAW DFT. rev-vdW-DF2 made the structures and vibrations, from starts that learned potentials proposed, and r²SCAN+rVV10, optB88-vdW and RPBE are single points on those structures. optB88-vdW is close kin to rev-vdW-DF2, so their agreement shows little, and RPBE has no dispersion, so it binds large fragments too weakly. A star marks what is adsorbed. Each fragment is alone in its cell on a clean face, where a film that grows is crowded and rough. Energies are electronic, with no zero-point energy unless they say so. The slab is Mo72N36, with its lowest 72 atoms held, in a cell of 1.08 nm² by 27.5 Å, with a dipole correction. Its k-mesh is 2×2 shifted for structures and 3×3 shifted for energies, which are extrapolated from a Gaussian smearing of 0.2 eV. Each energy had a search for lower electronic states. rev-vdW-DF2's also tested for a magnet, and the other methods have spin only where it found one. Free molecules and solids were relaxed in rev-vdW-DF2 too, in cells and meshes of their own, and each method has one cutoff for them and the slab. Atoms count as bonded within 1.22 times the sum of their covalent radii plus 0.1 Å, and hollows of different stacking aren't told apart. Wavenumbers are with the slab held still, so by the reduced mass the stretch of a bond to one of its atoms is too low, by up to about half where that atom is much the lighter.", "search": "The learned potential PET-MAD relaxed 112 starts, which were made by docking it at random sites. It then tried 64 changes to the lowest. Another learned potential relaxed 144 more starts. DFT relaxed 5 of the proposed structures.", "known_errors": ["Against 9 binding energies of H, O and small molecules on Ru, Rh and Ir, derived from measurements, the mean absolute error was 0.33 eV (29% of the mean size) in rev-vdW-DF2, 0.49 (43%) in r²SCAN+rVV10, 0.33 (29%) in optB88-vdW and 0.29 (25%) in RPBE. In rev-vdW-DF2, all of them were too strong. RPBE's error is mostly that of NH₃ and two alkanes, which it binds too weakly or not at all. In rev-vdW-DF2, 7 differences between them of over 0.2 eV (0.61 on average) were 25% off, and 100% had the right sign. So rev-vdW-DF2 missed our pass mark (0.2 eV and 25%, with differences under 50% off and 85% right in sign). Trends between faces are barely tested. No measured case had a halogen, a precursor or a large ligand, or was on Mo or a compound.", "In all 26 whole reactions that were checked against tabulated enthalpies (of metal halides, carbonyls and RuO₄), all four methods put the way from the gaseous precursor to the film too far uphill, by a mean 1.6 to 1.9 eV a molecule (47% to 57% of the mean size). Their spread doesn't show this error, and how it's shared among the steps is unknown.", "A random 75 early fragments were searched again, about three times as hard and from another seed. In rev-vdW-DF2 that found a state over 0.1 eV lower (3% of a mean formation energy) in 6 of them, by at most 0.8 eV. The larger ones among them had had about 50 to 65 starts on PET-MAD, where later ones have 112."], "first_starts_that_became_something_else_on_PET-MAD": {"MoO(NH)Cl* + H*": 69, "Mo(NH)(OH)* + Cl*": 6, "MoO(NH)* + Cl* + H*": 5, "MoO(NH2)Cl*": 5, "others": 22}, "formation_energy_eV": {"reaction": "Mo(solid) + HCl(g) + NH3(g) + H2O(g) → MoO(HCl)(NH)* + 2 H2(g)", "rev-vdW-DF2": -1.74, "r²SCAN+rVV10": -1.84, "optB88-vdW": -1.95, "RPBE": -0.64, "range": "1.31 eV, 85% of their mean size (0.21 eV without RPBE)", "signs": "agree"}, "in_rev-vdW-DF2": {"bonded": "Mo to 4 Mo; N to 1 Mo; O to 1 Mo", "bonds_to_the_slab_Å": {"Mo1–Mo(s)": [2.66, 2.66, 2.74, 2.76], "N4–Mo(s)": [2.07], "O6–Mo(s)": [1.99]}, "own_bonds_Å": {"Mo1–Cl2": 2.72, "Cl2–H3": 1.29, "Mo1–N4": 1.92, "N4–H5": 1.02, "Mo1–O6": 1.89}, "bader_charge_e": -0.82, "bader_charges_e": {"Mo1": 0.98, "Cl2": -0.24, "H3": 0.29, "N4": -1.2, "H5": 0.35, "O6": -1.0}, "work_function_eV": {"clean": 4.15, "with_it": 3.69}, "d_band_centre_of_the_bonded_atoms_when_clean_eV": -0.3, "largest_move_of_a_slab_atom_Å": 0.12, "wavenumbers_cm-1": "20 62 112 121 145 148 203 222 248 336 429 438 513 645 703 743 2812 3414", "poses_and_their_eV_above_it_on_the_structures_mesh": [["Mo to 4 Mo; N to 1 Mo; O to 1 Mo", 0.0], ["Mo to 4 Mo; N to 1 Mo; O to 1 Mo", 0.19], ["Mo to 4 Mo; N to 1 Mo; O to 1 Mo", 0.91]], "structure_Å": "Mo1 0.00 0.00 1.52; Cl2 -0.19 -0.19 4.22; H3 0.69 0.70 4.53; N4 1.34 1.33 1.83; H5 1.90 1.89 2.48; O6 -1.33 -1.32 1.74; Mo(s) -1.49 -1.48 -0.24; Mo(s) 1.52 1.51 -0.22; Mo(s) -1.40 1.45 -0.23; Mo(s) 1.43 -1.41 -0.23"}, "doubts": ["Some of these results are doubtful; see the notes after them."], "notes_on_the_results": {"doubts": ["In DFT 2 of its 5 starts didn't stay whole, and the lowest of those became MoO(NH2)Cl*, so this minimum may be a high and short-lived one, whose energy is no guide to how strongly the face binds it."]}, "run_times": ["a search for a fragment's poses with the learned potential PET-MAD (114 atoms): 1,831 s on 16 vCPUs (Intel Xeon).", "relaxations with a learned potential, and not DFT (114 atoms): 30 s on one shared H100.", "rev-vdW-DF2 relaxation of a slab, 6 runs (108 to 114 atoms): 56 to 946 s each on 16 vCPUs (AMD EPYC, Intel Xeon).", "rev-vdW-DF2 single point on a slab, with a search for lower electronic states, 3 runs (108 to 114 atoms): 31 to 1,487 s each on 16 vCPUs (AMD EPYC, Intel Xeon).", "r²SCAN+rVV10 single point on a slab, with a search for lower electronic states, 2 runs (108 to 114 atoms): 227 to 272 s each on 16 vCPUs (AMD EPYC, Intel Xeon).", "optB88-vdW single point on a slab, with a search for lower electronic states, 2 runs (108 to 114 atoms): 82 to 95 s each on 16 vCPUs (AMD EPYC, Intel Xeon).", "RPBE single point on a slab, with a search for lower electronic states, 2 runs (108 to 114 atoms): 107 to 122 s each on 16 vCPUs (AMD EPYC, Intel Xeon).", "rev-vdW-DF2 force constants of an adsorbate by finite differences in the DFT code (114 atoms): 1,274 s on 16 vCPUs (Intel Xeon)."]}